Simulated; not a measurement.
{"formula": "Sr2Au3Ga4Si", "space_group": "P-4m2", "property": "surface energy and work function", "of": {"face": "(1 0 0)", "terminations": ["SrAuGa2Si, with SrAu2Ga2 at 2.20 Å beneath it as cut", "SrAu2Ga2, with SrAuGa2Si at 2.20 Å beneath it as cut"]}, "method": {"name": "r²SCAN on a slab", "program": "dft", "known_error": "In our r²SCAN tests, work functions were 0.2 eV too low on average and up to 0.7 (37 faces of 16 crystals), and five elements' mean surface energies within 21% of measurement; compounds' are untested."}, "notes": ["The surface stress is rough: in our test on one face of a metal, it went from 0.8 to 1.9 N/m with the mesh and the thickness.", "The slab's two sides differ, so its energy and stress are their means, and any pair of numbers is in the order of the terminations.", "The slab is bare and stoichiometric. A learned potential (PET-OMat) chose its cut and starting positions, from which r²SCAN relaxed it, with its middle held. A reconstruction may have been missed, and no other thickness was tried.", "The values leave out spin–orbit coupling."], "values": {"mean_surface_energy_J_per_m2": 0.83, "work_function_eV": [3.74, 3.82], "mean_tensile_surface_stress_averaged_over_directions_N_per_m": 1.3, "outer_atoms_move_out_from_slab_middle_A": [{"Sr": 0.0, "Au": -0.14, "Ga": 0.04, "Si": 0.08}, {"Sr": -0.02, "Au": {"least": -0.11, "greatest": 0.03}, "Ga": {"least": 0.05, "greatest": 0.16}}]}, "structure": {"cell": {"a": 4.406, "c": 10.812}, "sites": [["Sr", "2g", 0, 0.5, 0.2482], ["Au", "1a", 0, 0, 0], ["Au", "2g", 0, 0.5, 0.6311], ["Ga", "1c", 0.5, 0.5, 0.5], ["Ga", "1d", 0, 0, 0.5], ["Ga", "2g", 0, 0.5, 0.8683], ["Si", "1b", 0.5, 0.5, 0]], "relaxed_in": "r²SCAN", "starting_structure": "a calculated one from the Alexandria database", "slab": {"atoms": 30, "thickness_A": 13.2, "surface_cell": {"a": 4.41, "b": 10.81, "gamma": 90.0}}}, "ground_state": {"method": "r²SCAN", "program": "dft", "energy_above_hull_meV_per_atom": 38, "magnetic_order": "none"}, "notes_on_the_results": {"notes": ["The cut breaks 12.6 Sr–Ga (3.36 to 3.50 Å), 10.5 Sr–Au (3.38 to 3.47 Å), 6.3 Au–Ga (2.62 Å), 2.1 Ga–Si (2.62 Å) and 2.1 Sr–Si (3.47 Å) bonds per nm², besides 4.2 Au–Si (3.12 Å) and 4.2 Ga–Ga (3.12 Å) contacts, for the two new faces together."]}, "run_times": {"this_property": ["The learned potential PET-OMat, first guess at the structure, which DFT may not use (10 atoms): 12 s on 4 vCPUs (AMD EPYC).", "The learned potential PET-OMat, screening and relaxations of candidate slabs, 3 runs (at most 112 atoms): from 53 s (1 face) to 5.7 min (13 faces) on 16 vCPUs, summing to 7.9 min.", "r²SCAN relaxation in a fixed cell, 4 runs (cell with vacuum): from 53 s (30 atoms, 36 k-points, 5 steps) to 1.8 min (40 atoms, 18 k-points, 5 steps) on 16 vCPUs, summing to 5.4 min.", "r²SCAN single point, 8 runs: from 11 s (10 atoms, 1,014 k-points) to 1.8 min (40 atoms, 45 k-points, cell with vacuum) on 16 vCPUs, summing to 7.0 min.", "Together these used 5.4 vCPU-hours.", "These runs were for 4 cuts of its faces together."]}}